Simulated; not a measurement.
{"formula": "Nb4Mn5Al", "space_group": "P4/mmm", "property": "relaxed structure and formation energy", "method": {"name": "r²SCAN", "program": "dft", "known_error": "On magnetic metals in our tests, it missed measured formation enthalpies by 0.08 eV per atom and volumes by 2% on average. Its competing phases and elements may have used any of our builds. Put on one zero, their energies agreed within 0.13 meV per atom in nine of ten, but about one magnetic run in fifty ended in another state."}, "notes": ["A learned potential took the relaxation's first steps, and DFT finished it. No distortion of lower symmetry was looked for, except any that an order of spins or orbitals brings, so the crystal may be unstable against one.", "The hull is built from a list of measured and predicted phases of these elements, in the same method. Most of those were relaxed by a learned potential and then loosely by DFT, which in a few left the potential's cell as it was.", "In our tests the cohesive energies of 22 transition metals missed by 0.4 eV per atom on average, and a compound carries its elements' errors in proportion.", "The states at the Fermi level are averaged over about 0.1 eV.", "A label such as Nb1 counts that element's sites, in the structure's order.", "The formation energy is relative to bcc Nb, antiferromagnetic δ-Mn (lower in r²SCAN than its usual form) and fcc Al.", "Our list of phases has no other structure of this formula, so none was compared.", "r²SCAN can give a metal moments that are too large, or that the real one lacks, and can choose the wrong order.", "r²SCAN's large moments on Mn made several metals' volumes over 5% too large in our tests."], "caution": "Some of these results are doubtful; see the notes after them.", "values": {"formation_energy_eV_per_atom": -0.026, "energy_above_hull_meV_per_atom": 104, "cohesive_energy_eV_per_atom": 4.57, "band_gap_eV": 0.0, "states_at_fermi_level_per_eV_per_atom": 0.4, "unenhanced_sommerfeld_coefficient_mJ_per_K2_per_mol_of_atoms": 0.94, "density_g_per_cm3": 7.65, "volume_Å3_per_atom": 14.62, "magnetic_order": "ferromagnetic", "kind_of_order_is_decided_in_this_method": false, "net_moment_μB_per_formula_unit": 5.91, "dimensions_of_bonding": 3, "is_polar": false, "nearest_neighbours_Å": {"Nb–Mn": 2.64, "Mn–Al": 2.66}, "neighbours": {"Nb1": "8 Mn (4 at 2.64 and 4 at 2.65 Å) and 6 Nb (1 at 3.04, 1 at 3.05 and 4 at 3.06 Å)", "Nb2": "8 Mn (4 at 2.64 and 4 at 2.76 Å) and 5 Nb (1 at 3.04 and 4 at 3.06 Å)", "Mn1": "8 Nb at 2.64 Å and 6 Mn at 3.06 Å", "Mn2": "8 Nb (4 at 2.64 and 4 at 2.65 Å) and 5 Mn at 3.06 Å", "Mn3": "4 Al at 2.66 Å, 4 Nb at 2.76 Å and 5 Mn (4 at 3.06 and 1 at 3.09 Å)", "Al": "8 Mn at 2.66 Å and 4 Al at 3.06 Å"}, "shortest_distances_of_other_pairs_Å": {"Nb–Al": 3.26}, "lowest_mixture_of_other_formulas": [{"formula": "NbMn2", "space_group": "Ama2", "share_of_atoms": 0.6, "formation_energy_eV_per_atom": -0.037}, {"formula": "Nb2Al", "space_group": "P4_2/mnm", "share_of_atoms": 0.2, "formation_energy_eV_per_atom": -0.349, "structure_is_from": "the Materials Project"}, {"formula": "Nb2Mn3Al", "space_group": "P6_3/mmc", "share_of_atoms": 0.2, "formation_energy_eV_per_atom": -0.19, "structure_is_from": "Alexandria"}], "energy_above_that_mixture_meV_per_atom": 104}, "structure": {"cell": {"a": 3.056, "c": 15.652}, "sites": [["Nb", "2g", 0, 0, 0.0973], ["Nb", "2g", 0, 0, 0.2918], ["Mn", "1c", 0.5, 0.5, 0], ["Mn", "2h", 0.5, 0.5, 0.1955], ["Mn", "2h", 0.5, 0.5, 0.4012], ["Al", "1b", 0, 0, 0.5]], "relaxed_in": "r²SCAN", "before_relaxation": {"source": "a calculated one from the Alexandria database", "space_group": "P4/mmm", "cell": {"a": 3.072, "c": 14.982}, "sites": [["Nb", "2g", 0, 0, 0.1027], ["Nb", "2g", 0, 0, 0.3087], ["Mn", "1c", 0.5, 0.5, 0], ["Mn", "2h", 0.5, 0.5, 0.2041], ["Mn", "2h", 0.5, 0.5, 0.4062], ["Al", "1b", 0, 0, 0.5]]}}, "notes_on_the_results": {"notes": ["The magnetic order is undecided, since the lowest states are too close to rank with confidence."]}, "run_times": {"relaxation_and_ground_state": ["The learned potential PET-OMat, first guess at the structure, which DFT may not use (10 atoms): 8 s on 4 vCPUs (Intel Xeon).", "r²SCAN single point, 2 runs (10 atoms, spin-polarised): 37 s (256 k-points, light settings) and 2.4 min (64 k-points) on 4 vCPUs (AMD EPYC).", "r²SCAN relaxation, 9 runs (spin-polarised): from 12 s (10 atoms, 576 k-points, 3 steps) to 83 s (20 atoms, 288 k-points, 4 steps) on 16 vCPUs, summing to 5.4 min.", "r²SCAN single point, 12 runs (10 atoms, spin-polarised): from 14 s (256 k-points, light settings) to 35 s (576 k-points) on 4 vCPUs (AMD EPYC), summing to 4.5 min.", "r²SCAN single point, 24 runs (spin-polarised): from 10 s (20 atoms, 128 k-points, light settings) to 51 s (40 atoms, 64 k-points, light settings) on 16 vCPUs, summing to 8.7 min.", "r²SCAN single point with band energies (10 atoms, 576 k-points, bands at 162 k-points, spin-polarised): 18 s on 16 vCPUs (AMD EPYC).", "Together these used 4.3 vCPU-hours."]}}